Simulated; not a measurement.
{"formula": "SrMnZrN3", "space_group": "P2_1/m", "property": "band gap", "method": {"name": "HSE06, without phonons or spin–orbit coupling", "program": "dft", "known_error": "In our tests on 44 magnetic insulators of 3d metals, HSE06 missed the measured gap, mostly an edge of absorption, by 0.7 eV on average, and was usually too wide."}, "notes": ["HSE06 can hold up moments and open a false gap in a compound that is really a metal, as many with one d electron or a mixed valence are.", "Coordinates of k are in the reciprocal axes of the conventional cell.", "The remaining notes are on the crystal's structure and ground state.", "r²SCAN can choose the wrong magnetic order, or give one to a crystal that really has none."], "caution": "The crystal's structure or ground state is in some doubt; see the notes after the results.", "values": {"band_gap_eV": 1.21, "gap_type": "indirect", "valence_top_at": "Γ", "conduction_bottom_at": "zone-boundary point k = (0, 0.5, 0)", "least_direct_gap_eV": 1.29, "least_direct_gap_at": "Γ"}, "structure": {"cell": {"a": 7.063, "b": 3.457, "c": 7.799, "beta": 103.68}, "sites": [["Sr", "2e", 0.1831, 0.25, 0.1943], ["Mn", "2e", 0.0874, 0.25, 0.6041], ["Zr", "2e", 0.6532, 0.25, 0.1405], ["N", "2e", 0.1306, 0.25, 0.8536], ["N", "2e", 0.5574, 0.25, 0.8638], ["N", "2e", 0.8343, 0.25, 0.4409]], "relaxed_in": "r²SCAN", "starting_structure": "a calculated one from the Alexandria database"}, "ground_state": {"method": "r²SCAN", "program": "dft", "energy_above_hull_meV_per_atom": 86, "band_gap_eV": 0.26, "magnetic_order": "antiferromagnetic"}, "notes_on_the_results": {"notes": ["The remaining notes are on the crystal's structure and ground state.", "Calculated moments can open a gap as narrow as this crystal's in one that is really a metal, as r²SCAN's do in TaSe₂, though a real gap may also be wider."]}, "run_times": {"this_property": ["HSE06 single point with band energies (12 atoms, 48 k-points, bands at 6 k-points, spin-polarised): 43 s on 16 vCPUs (AMD EPYC)."]}}